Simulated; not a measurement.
{"formula": "TlCo2S2", "space_group": "I4/mmm", "property": "Bader charges", "method": {"name": "r²SCAN, with Bader's analysis of the density", "program": "our DFT code", "known_error": "In our tests on over 100 crystals, our DFT code's and VASP's mean charges of an element differed by 0.01 e in the median, and by about 0.3 e at most, in perchlorates, where our DFT code's match a calculation with all the electrons."}, "notes": ["A Bader charge is not an oxidation state: in a salt it's usually smaller, and in an alloy it also counts how the atoms share the space.", "Our own script averages the atoms' charges, and gives any maximum of the density on a bond between two like atoms of a non-metal or metalloid to those atoms.", "Electrons between the atoms, as in an electride, count as an atom's unless the density has a maximum there.", "The values leave out spin–orbit coupling.", "The remaining notes are on the crystal's structure and ground state.", "r²SCAN can give a metal moments that are too large, or that the real one lacks, and can choose the wrong order.", "r²SCAN puts the magnetic metals Cr, Fe and Co too low in energy beside many of their compounds, so this crystal's energy above the hull may be too high."], "caution": "The crystal's structure or ground state is in some doubt; see the notes after the results.", "values": {"mean_charges_e": {"Tl": 0.63, "Co": 0.66, "S": -0.98}, "mean_basin_volumes_Å3": {"Tl": 26.9, "Co": 11.4, "S": 22.2}}, "structure": {"cell": {"a": 3.656, "c": 14.092}, "sites": [["Tl", "2a", 0, 0, 0], ["Co", "4d", 0, 0.5, 0.25], ["S", "4e", 0, 0, 0.3514]], "relaxed_in": "r²SCAN", "starting_structure": "a measured one from the Crystallography Open Database"}, "ground_state": {"method": "r²SCAN", "program": "our DFT code", "energy_above_hull_meV_per_atom": 54, "magnetic_order": "antiferromagnetic"}, "notes_on_the_results": {"notes": ["The remaining notes are on the crystal's structure and ground state.", "Its cell's c ends 9% longer than in the measured structure from which it began, which is beyond the usual error."]}, "run_times": {"this_property": ["Our DFT code, r²SCAN single point with Bader charges (10 atoms, 484 k-points, spin-polarised): 23 s on 16 vCPUs (AMD EPYC)."]}}